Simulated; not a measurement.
{"formula": "RbKSnBr4", "space_group": "I4mm", "property": "relaxed structure and formation energy", "method": {"name": "r²SCAN+rVV10", "program": "dft"}, "notes": ["A learned potential took the relaxation's first steps, and DFT finished it. No distortion of lower symmetry was looked for, except any that an order of spins or orbitals brings, so the crystal may be unstable against one.", "The values with spin–orbit coupling rest on a further run, with no atom moved. All the others leave it out.", "The hull is built from a list of measured and predicted phases of these elements, in the same method. Most of those were relaxed by a learned potential and then loosely by DFT, which in a few left the potential's cell as it was.", "A label such as Br1 counts that element's sites, in the structure's order.", "The formation energy is relative to bcc Rb, bcc K, grey Sn and solid Br₂.", "Our list of phases has no other structure of this formula, so none was compared.", "The gap of a halide in r²SCAN+rVV10 is typically 25 to 35% too narrow, by our tests.", "With spin–orbit coupling a gap in r²SCAN+rVV10 is usually too narrow, so it needn't be nearer the real one than the gap without."], "structure": {"cell": {"a": 5.707, "c": 16.929}, "sites": [["Rb", "2a", 0, 0, 0], ["K", "2a", 0, 0, 0.2724], ["Sn", "2a", 0, 0, 0.6362], ["Br", "2a", 0, 0, 0.4606], ["Br", "2a", 0, 0, 0.8057], ["Br", "4b", 0, 0.5, 0.1399]], "relaxed_in": "r²SCAN+rVV10", "before_relaxation": {"source": "a calculated one from the Alexandria database", "space_group": "I4mm", "cell": {"a": 5.836, "c": 17.233}, "sites": [["Rb", "2a", 0, 0, 0], ["K", "2a", 0, 0, 0.2764], ["Sn", "2a", 0, 0, 0.6381], ["Br", "2a", 0, 0, 0.4638], ["Br", "2a", 0, 0, 0.8066], ["Br", "4b", 0, 0.5, 0.1416]]}}, "values": {"formation_energy_eV_per_atom": -1.433, "energy_above_hull_meV_per_atom": 87, "cohesive_energy_eV_per_atom": 3.02, "band_gap_eV": 1.2, "gap_is_direct": true, "least_direct_gap_eV": 1.2, "density_g_per_cm3": 3.39, "volume_Å3_per_atom": 39.39, "magnetic_order": "none", "formation_energy_with_spin_orbit_eV_per_atom": -1.426, "band_gap_with_spin_orbit_eV": 1.01, "least_direct_gap_with_spin_orbit_eV": 1.01, "dimensions_of_bonding": 3, "is_polar": true, "nearest_neighbours_Å": {"Sn–Br": 2.85, "K–Br": 3.19, "Rb–Br": 3.29}, "neighbours": {"Rb": "9 Br (1 at 3.29, 4 at 3.71 and 4 at 4.09 Å)", "K": "9 Br (1 at 3.19, 4 at 3.63 and 4 at 4.08 Å)", "Sn": "6 Br (4 at 2.85, 1 at 2.87 and 1 at 2.97 Å) [SnBr₆ octahedron]", "Br1": "1 Sn at 2.97 Å, 1 K at 3.19 Å and 4 Rb at 4.09 Å", "Br2": "1 Sn at 2.87 Å, 1 Rb at 3.29 Å and 4 K at 4.08 Å", "Br3": "2 Sn at 2.85 Å (178° apart), 2 K at 3.63 Å and 2 Rb at 3.71 Å"}, "lowest_mixture_of_other_formulas": [{"formula": "Rb3Sn2Br7", "space_group": "P2_1/c", "share_of_atoms": 0.429, "formation_energy_eV_per_atom": -1.453, "structure_is_by_analogy": true}, {"formula": "KBr", "space_group": "Fm-3m", "share_of_atoms": 0.286, "formation_energy_eV_per_atom": -1.979, "structure_is_from": "the Materials Project"}, {"formula": "RbSn2Br5", "space_group": "I4/mcm", "share_of_atoms": 0.286, "formation_energy_eV_per_atom": -1.161, "structure_is_from": "the Materials Project"}], "energy_above_that_mixture_meV_per_atom": 87}, "notes_on_the_results": {"notes": ["Through its 6 Br, Sn shares corners with 4 Sn (Sn–Br–Sn 178°). That count leaves out Rb and K.", "No moments survive from a start with parallel spins.", "The band gap is direct, at the zone-boundary point k = (0.5, 0.5, 0). Here k is in the reciprocal axes of the conventional cell."], "on_the_method": {"known_error": "On compounds with a large volume per atom in our tests, it missed measured formation enthalpies by 0.06 eV per atom and volumes by 1.7% on average. Its competing phases and elements may have used any of our builds. Put on one zero, their energies agreed within 0.13 meV per atom in nine of ten, but about one magnetic run in fifty ended in another state."}}, "run_times": {"relaxation_and_ground_state": ["The learned potential PET-MAD, first guess at the structure, which DFT may not use (7 atoms): 11 s on 4 vCPUs (AMD EPYC).", "r²SCAN+rVV10 single point, 2 runs (7 atoms, 32 k-points): 14 s and 15 s (spin-polarised) on 4 vCPUs (Intel Xeon).", "r²SCAN+rVV10 relaxation (7 atoms, 32 k-points, 6 steps): 28 s on 4 vCPUs (Intel Xeon).", "r²SCAN+rVV10 relaxation (7 atoms, 147 k-points, 6 steps): 9 s on 16 vCPUs (Intel Xeon).", "r²SCAN+rVV10 single point with band energies, 3 runs (7 atoms, 32 k-points): from 13 s (bands at 8 k-points) to 23 s (bands at 41 k-points) on 4 vCPUs (Intel Xeon), summing to 50 s.", "r²SCAN+rVV10+SOC single point with band energies, 2 runs (7 atoms, 32 k-points): 10 s (bands at 9 k-points) and 13 s (with a search for the band edges over many further k-points) on 16 vCPUs (Intel Xeon).", "Together these used 16 vCPU-minutes."]}}